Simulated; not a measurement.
{"step": "Si–Si + H₂O → Si–OH + H–Si", "site": "a vacancy of O", "place": "1.2 Å into the amorphous SiO₂ from interface 2, the C face, (000-1), of 4H-SiC under SiO₂", "stack": "SiO₂ on the polar faces of 4H-SiC", "series": ["the reactions of one O vacancy (at O262, a vacancy of O) in a stack of SiO₂ on the polar faces of 4H-SiC, by the reagent", "the step Si–Si + H₂O → Si–OH + H–Si, at the O vacancy of amorphous SiO₂ in a stack of SiO₂ on the polar faces of 4H-SiC, by its depth at interface 2, the C face, (000-1), of 4H-SiC under SiO₂"], "model": "The clean cell has 282 atoms and is 11.1 × 11.1 Å in the plane. It repeats 15 Å of 4H-SiC and 11 Å of amorphous SiO₂, with no vacuum. In the plane the 4H-SiC has r²SCAN's lattice constant (a = 3.078 Å). The film is one small, fully bonded network of about 2.2 g/cm³, which stands in for the glass. Interface 1 has 11 Si–O bonds to the film, with one C adatom on three Si. Interface 2 has eight C–Si and three C–O bonds to the film. The cell is one of 48 networks that were annealed by switching bonds under a model of springs, with eight H atoms on chosen sorts of site. The learned potential PET-MAD relaxed the lowest, and r²SCAN chose among eight for a low energy, a clean gap, a small field in the channel and a usual density. The cell was aged until 47 anneals and pushes with PET-MAD proposed nothing that r²SCAN put 0.01 eV lower. r²SCAN then relaxed its atoms and its period. A real interface has many local structures, and this is only one.", "method": "Plane-wave PAW DFT in our DFT code, with waves that fade out about a cutoff of 510 eV and end at 561, the one k-point (¼, ¼, ¼) and 0.01 eV of Gaussian smearing. A model of springs sketched routes for this step, with its possible partners and the sides from which they meet. A learned potential followed those, and proposed 4 routes. The meta-GGA r²SCAN took a single point at each one's top, and relaxed the ends of each, with all atoms free in a fixed lattice. It ran a climbing-image nudged elastic band of five inner images on 3 of them, and the one with about the lowest top is given, with a preference for the named bonds and for low ends. The screened hybrid HSE06 then relaxed that route's ends and band again. The values in the double range-separated hybrid HISS are single points on HSE06's structures. The values in r²SCAN+rVV10 and the GGA RPBE are single points on r²SCAN's structures. The periodic images of each stage's fitted dipole are removed by this study's own model of layered dielectrics. Every functional's start, top and end were solved with a search for lower electronic states. This is one step at one site of one model, and another mechanism can be lower. The energies have no vibrations, tunnelling or temperature.", "known_errors": "Against 10 measured activation energies of H₂'s reaction with dangling bonds and of the H's loss, with zero-point terms, HSE06 was 0.35 eV off on average (16% of their size). That missed our marks, but beat predicting no change between like cases. The others' mean misses were: HISS 0.36 eV (17%), r²SCAN 0.39 eV (18%). At the Si and Ge of a channel, its barriers counted from H₂ in the gas were on average 0.33 eV too low (21%), and its energies to free an H atom 0.48 eV too high (18%). Some of the measured barriers count from H₂ dissolved in the oxide, which could move that first error by 0.1 eV (6%) either way. Those are all in Si, SiGe, SiC or SiO₂, and no other material's, passivant's or step's energy was checked. In 162 cases drawn at random, a wider search from another seed found a top over 0.1 eV lower in r²SCAN for 11, by up to 1.05 eV (65% of its barrier). In 124 cases, VASP's r²SCAN barrier on the same structures differed by 0.01 eV on average (0.9%). A site alone was relaxed once from the clean stack's structure, with no search for lower forms. ", "notes": ["In HSE06 and r²SCAN the top is that of the reactants' approach, and O283–H285 breaks between later images, so no rates are given."], "conventions": "The reaction energy is the end's less the start's. Each is this route's own local minimum, with the reactants or the products side by side, and their lowest form can lie well under it. Atoms keep their numbers in the clean stack, but for added ones and the site's own H, which follow those, and z runs across the layers. Each near atom is given in one periodic image, so a bond may cross the cell's edge. An IAO charge is an atom's charge in our DFT code's intrinsic atomic orbitals.", "bonds_in_HSE06": {"broken": ["Si196–Si204", "O283–H285"], "formed": ["Si196–H285", "Si204–O283"]}, "reaction_energy_eV": {"HSE06": -2.2, "HISS": -2.53, "r²SCAN": -2.3, "r²SCAN+rVV10": -2.28, "RPBE": -1.42}, "agreement_of_the_functionals": {"spread_of_the_barrier": "0.14 eV, or 156% of HSE06's barrier", "all_give_the_reaction_energy_one_sign": true}, "paths": {"HSE06": {"distance_along_it_angstrom": [0.0, 2.79, 4.86, 6.19, 8.15, 9.77, 11.5], "uncorrected_energy_eV": [0.0, 0.1, -0.11, -0.05, -0.14, -1.2, -2.21], "lengths_angstrom": {"Si196–Si204": [2.63, 2.62, 2.68, 2.65, 2.69, 3.17, 3.52], "Si196–H285": [3.14, 4.05, 4.07, 3.71, 2.92, 1.61, 1.45], "Si204–O283": [3.27, 2.42, 1.89, 1.94, 1.86, 1.66, 1.6], "O283–H285": [0.96, 0.97, 0.97, 0.98, 0.96, 1.52, 2.26]}}, "r²SCAN": {"distance_along_it_angstrom": [0.0, 2.75, 4.76, 6.04, 7.79, 9.6, 11.29], "uncorrected_energy_eV": [0.0, 0.06, -0.11, -0.01, -0.14, -0.74, -2.3], "lengths_angstrom": {"Si196–Si204": [2.62, 2.62, 2.67, 2.63, 2.66, 3.11, 3.51], "Si196–H285": [3.16, 4.06, 4.01, 3.73, 3.11, 1.78, 1.45], "Si204–O283": [3.26, 2.44, 1.94, 1.96, 1.88, 1.7, 1.61], "O283–H285": [0.96, 0.97, 0.97, 0.98, 0.97, 1.35, 2.29]}}}, "hydrogen's_vibrations_in_r²SCAN": {"moving_atoms_with_all_others_held": ["H285"], "harmonic_modes_per_cm": {"start": [344, 1128, 3679], "top": [380, 1216, 3549], "end": [807, 896, 2410]}, "note": "The top's unstable mode needs atoms that are held here, so it isn't among these, and the top's zero-point term keeps a mode too many.", "zero_point_energy_to_add_eV": {"barrier": {"H": 0.0, "D": 0.0}, "reverse_barrier": {"H": 0.064, "D": 0.045}, "reaction_energy": {"H": -0.064, "D": -0.046}}}, "electrons_in_HSE06": {"gap of 4H-SiC, eV": 3.13, "start": {"iao_charges": {"O283": -0.76, "H284": 0.41, "H285": 0.41, "Si196": 1.21, "Si204": 1.23}, "localised orbitals over the valence edge of 4H-SiC": [{"eV": 0.2, "spin": "both", "filling": 1.0, "largest_shares": {"Si196": 0.14, "Si204": 0.14, "C10": 0.1, "C15": 0.07}}]}, "top": {"iao_charges": {"O283": -0.74, "H284": 0.41, "H285": 0.4, "Si196": 1.16, "Si204": 1.27}, "localised orbitals over the valence edge of 4H-SiC": [{"eV": 0.2, "spin": "both", "filling": 1.0, "largest_shares": {"Si196": 0.16, "Si204": 0.12, "C10": 0.09, "C15": 0.08}}]}, "end": {"iao_charges": {"O283": -0.84, "H284": 0.38, "H285": -0.13, "Si196": 1.37, "Si204": 1.64}}}, "ends_in_HSE06": {"start": [{"atom": "O283", "bonds_angstrom": {"H285": 0.961, "H284": 0.963}, "bond_angles_degrees": [105.8]}, {"atom": "H284", "bonds_angstrom": {"O283": 0.963}}, {"atom": "H285", "bonds_angstrom": {"O283": 0.961}}, {"atom": "Si196", "bonds_angstrom": {"O228": 1.658, "O249": 1.662, "C10": 1.925, "Si204": 2.625}, "bond_angles_degrees": [93.0, 96.2, 100.8, 106.6, 110.6, 144.9]}, {"atom": "Si204", "bonds_angstrom": {"O233": 1.617, "O282": 1.685, "C15": 1.882, "Si196": 2.625}, "bond_angles_degrees": [86.3, 98.5, 98.8, 100.4, 116.5, 156.2]}], "end": [{"atom": "O283", "bonds_angstrom": {"H284": 0.964, "Si204": 1.601}, "bond_angles_degrees": [114.1]}, {"atom": "H284", "bonds_angstrom": {"O283": 0.964}}, {"atom": "H285", "bonds_angstrom": {"Si196": 1.447}}, {"atom": "Si196", "bonds_angstrom": {"H285": 1.447, "O249": 1.614, "O228": 1.625, "C10": 1.892}, "bond_angles_degrees": [100.8, 105.7, 108.4, 111.3, 112.3, 116.8]}, {"atom": "Si204", "bonds_angstrom": {"O283": 1.601, "O282": 1.604, "O233": 1.622, "C15": 1.896}, "bond_angles_degrees": [100.7, 105.3, 110.5, 110.6, 111.3, 117.4]}]}, "near_atoms_in_HSE06_angstrom": {"start": {"H285": [-1.52, -1.52, 0.04], "O283": [-1.78, -0.72, 0.49], "H284": [-2.33, -0.23, -0.13], "O243": [2.96, 0.49, 0.23], "O261": [2.07, -1.71, 1.4], "O245": [-1.14, -0.43, -2.79], "Si204": [-0.65, 1.01, 3.04], "O282": [0.76, 1.81, 2.57], "O233": [-1.77, 1.96, 2.36], "O254": [-3.05, 1.01, -1.81], "O276": [-0.73, -3.25, -1.68], "O271": [0.57, -1.73, 3.51], "Si210": [-2.29, 2.97, 1.24], "O252": [-3.43, 2.19, 0.36], "Si196": [-2.46, -0.89, 2.96], "Si214": [1.65, -2.62, 2.67], "O249": [-2.77, -2.46, 2.53], "H189": [-3.1, -2.57, -2.13], "Si197": [-3.87, 2.26, -1.19], "H185": [2.54, 0.36, 3.88], "Si198": [1.69, 3.08, 3.08], "O228": [-3.92, -0.28, 2.47], "C15": [-0.45, 1.13, 4.9], "C14": [0.46, -1.82, 4.97], "H186": [-3.44, 1.95, 3.86], "Si28": [-0.87, -0.57, 5.55], "C10": [-2.55, -1.02, 4.88], "H184": [-1.65, -4.01, 3.86], "Si30": [1.26, 1.61, 5.55], "Si195": [-4.15, -3.31, 2.78], "Si29": [-1.68, 2.43, 5.45], "Si209": [-5.43, 0.07, 2.94], "Si26": [-3.83, 0.2, 5.5], "Si23": [-2.97, -2.75, 5.45]}, "top, those over 0.1 Å from the start": {"H285": [0.0, 0.0, 0.0], "O283": [-0.65, 0.11, 0.71], "H284": [-1.51, 0.16, 0.27], "Si196": [-2.51, -0.89, 3.06]}, "end, those over 0.1 Å from the start": {"H285": [-1.6, -0.63, 2.13], "O283": [0.47, 0.27, 2.05], "H284": [0.39, -0.61, 2.43], "O261": [2.07, -1.8, 1.35], "Si204": [-0.28, 1.42, 2.88], "O282": [0.62, 2.69, 2.5], "O233": [-1.75, 1.73, 2.27], "Si210": [-2.32, 2.85, 1.24], "O252": [-3.53, 2.18, 0.39], "Si196": [-2.72, -1.11, 2.91], "O249": [-2.92, -2.66, 2.5], "Si198": [1.86, 3.44, 3.15], "O228": [-4.12, -0.47, 2.39], "C15": [-0.37, 1.2, 4.76], "Si28": [-0.84, -0.51, 5.43], "Si195": [-4.28, -3.48, 2.79], "Si209": [-5.55, 0.0, 2.95]}}, "other_routes_in_r²SCAN": ["Its top lies 0.20 eV under the given one's, and in it Si196–Si204 doesn't change as named and Si204–O283 doesn't change as named.", "Its top lies 0.00 eV over the given one's."], "run_times": ["r²SCAN relaxation in our DFT code (282 atoms): 48 s on 16 vCPUs (AMD EPYC).", "r²SCAN single point with a search for lower states in our DFT code, 5 runs (281 to 284 atoms): 100 to 425 s each on 16 vCPUs (AMD EPYC, Intel Xeon, Intel Xeon 6975P-C).", "sketches of the reaction's routes from a model of springs: 4 s on 2 vCPUs (AMD EPYC).", "searches for saddles and their ends with a learned potential, and not DFT (284 atoms): 91 s on one shared H100.", "r²SCAN single point in our DFT code, 4 runs (284 atoms): 37 to 173 s each on 16 vCPUs (AMD EPYC, Intel Xeon).", "r²SCAN relaxation of a reaction's end in our DFT code, 11 runs (281 to 284 atoms): 60 to 257 s each on 16 vCPUs (AMD EPYC, Intel Xeon).", "r²SCAN elastic band in our DFT code, 4 runs (284 atoms): 755 to 1,539 s each on 16 vCPUs (AMD EPYC, Intel Xeon).", "HSE06 relaxation in our DFT code (282 atoms): 221 s on 16 vCPUs (AMD EPYC).", "HSE06 single point with a search for lower states in our DFT code (282 atoms): 29 s on one H200.", "HSE06 relaxation of a reaction's end in our DFT code, 3 runs (281 to 284 atoms): 247 to 640 s each on 16 vCPUs (AMD EPYC, AMD EPYC 9755, Intel Xeon).", "HSE06 elastic band in our DFT code (284 atoms): 3,897 s on 32 vCPUs (Intel Xeon).", "HSE06 single point with a search for lower states in our DFT code, 4 runs (281 to 284 atoms): 437 to 611 s each on 32 vCPUs (AMD EPYC).", "HISS single point with a search for lower states in our DFT code, 4 runs (281 to 284 atoms): 586 to 1,632 s each on 32 vCPUs (AMD EPYC, Intel Xeon).", "HISS single point with a search for lower states in our DFT code (282 atoms): 53 s on one H200.", "RPBE single point with a search for lower states in our DFT code, 5 runs (281 to 284 atoms): 74 to 132 s each on 16 vCPUs (AMD EPYC, Intel Xeon).", "r²SCAN+rVV10 single point with a search for lower states in our DFT code, 5 runs (281 to 284 atoms): 80 to 303 s each on 16 vCPUs (AMD EPYC, Intel Xeon).", "r²SCAN displacements of hydrogen in our DFT code, 3 runs (284 atoms): 169 to 453 s each on 16 vCPUs (Intel Xeon, Intel Xeon 6975P-C)."]}